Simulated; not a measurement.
{"formula": "YScPt2Ga2", "space_group": "P-3m1", "property": "plasma frequency and Fermi velocity", "method": {"name": "r²SCAN", "program": "The DFT code and BoltzTraP2 26.3.1", "known_error": "In our tests on 28 metals, its plasma frequencies missed the measured ones by 13% in the median and were mostly too high, most of all in the magnets Fe and FeSn, at 1.7 and 2.6 times the measured."}, "notes": ["BoltzTraP2 interpolated the bands from 238 irreducible k-points. The sums over the Fermi surface are at 300 K, without spin–orbit coupling. The plasma frequency is Drude's, unscreened. All electrons are taken to have one mean free path λ, which isn't calculated. Correlations that make electrons heavier are left out."], "values": {"plasma_frequency_eV": 4.9, "rms_fermi_velocity_1e5_m_per_s": 6.1, "resistivity_times_mean_free_path_1e-16_ohm_m2": 13.0, "lowest_plasma_frequency_eV": 4.68, "highest_plasma_frequency_eV": 5.32, "resistivity_times_mean_free_path_along_best_axis_1e-16_ohm_m2": 10.2, "resistivity_times_mean_free_path_along_worst_axis_1e-16_ohm_m2": 15.2}, "structure": {"cell": {"a": 4.396, "c": 6.639}, "sites": [["Y", "1a", 0, 0, 0], ["Sc", "1b", 0, 0, 0.5], ["Pt", "2d", "1/3", "2/3", 0.2801], ["Ga", "2d", "1/3", "2/3", 0.7156]], "relaxed_in": "r²SCAN", "starting_structure": "a calculated one from the Alexandria database"}, "ground_state": {"method": "r²SCAN", "program": "dft", "energy_above_hull_meV_per_atom": 13, "magnetic_order": "none"}, "notes_on_the_results": {"notes": ["The plasma frequency is 4.68 eV in the ab plane and 5.32 along c, with a root mean square of 4.90. On their own k-mesh, these sums have 0.46 states per eV and atom at the Fermi level.", "The resistivity times λ is 15.2 × 10⁻¹⁶ Ω m² in the ab plane and 10.2 along c, with a harmonic mean of 13.0."]}, "run_times": {"this_property": ["r²SCAN single point with band energies, 2 runs (6 atoms, 450 k-points): 13 s (bands at 82 k-points) and 17 s (bands at 238 k-points) on 4 vCPUs (AMD EPYC).", "r²SCAN single point with band energies (6 atoms, 450 k-points, bands at 320 k-points): 10 s on 16 vCPUs (AMD EPYC).", "BoltzTraP2, band interpolation and Boltzmann transport, 2 runs (6 atoms, 6 bands): 12 s (82 irreducible k-points) and 12 s (238 irreducible k-points) on 4 vCPUs.", "Together these used 6.3 vCPU-minutes."]}}